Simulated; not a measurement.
{"formula": "RhPt5", "space_group": "P4/mmm", "property": "orbital make-up of the electronic states", "method": {"name": "r²SCAN, with Löwdin's projections of the states", "program": "our DFT code", "known_error": "In our tests on 61 crystals, our DFT code and VASP agreed within 0.05 eV on a centre and 1 point on a share nine times in ten, but another choice of orbitals often changes a share by 10 to 60% of itself, and typically moves a centre by 0.1 eV, or by 0.3 for an early metal's d and 0.7 for a metal's p."}, "notes": ["Our DFT code projects the states on free atoms' orbitals, made orthogonal by Löwdin's method, and our own script averages over energy, so counts and shares are approximate.", "A shell's centre is the mean energy of the middle 80% of its filled states, over all its element's atoms, and its marks are the means around their 10% and 90% points. Its count includes its share of the bonds, so a formally empty shell has one too.", "Energies are from the Fermi level, and states are counted down to −12 eV. A shell may have gaps between its marks, so its centre is a mean and needn't be a level. Weight in a distant band can pull a mark far out, and the centre too.", "Densities of states are of both spins, and are converged to about 5%, except beside narrow peaks and in dips. Those at the Fermi level are averaged over about 0.1 eV, so beside a steep edge they take in its tail.", "The rest of the states lies in shells that aren't named, such as most elements' outer s, or in no orbital, as between the atoms. Most metals' empty p shells aren't projected on, so their neighbours' counts and shares take in part of that weight.", "These states are calculated without spin–orbit coupling, which would split Pt 5d.", "The remaining notes are on the crystal's structure and ground state.", "The magnetic orders were compared without spin–orbit coupling, which is strong on Rh, and can change which is lowest.", "r²SCAN can give a metal moments that are too large, or that the real one lacks, and can choose the wrong order."], "values": {"filled_shells": {"Rh 4d": {"electrons_per_atom": 8.1, "centre_eV": -2.9, "lower_mark_eV": -5.7, "upper_mark_eV": -0.5}, "Pt 5d": {"electrons_per_atom": 8.9, "centre_eV": -3.47, "lower_mark_eV": -6.2, "upper_mark_eV": -0.7}}, "states_at_the_fermi_level_per_eV_per_atom": 1.47, "mean_states_per_eV_per_atom_in_ranges_from_the_fermi_level": {"−1.5 to 0 eV": 1.28, "−0.3 to 0 eV": 1.64, "0 to 0.3 eV": 1.29, "0 to 1.5 eV": 0.65}, "shares_at_the_fermi_level_percent": {"Pt 5d": 78, "Rh 4d": 18, "the rest": 4}, "states_at_the_fermi_level_per_eV_per_atom_of_its_element": {"Rh 4d": 1.55, "Pt 5d": 1.38}}, "structure": {"cell": {"a": 2.765, "c": 11.838}, "sites": [["Rh", "1a", 0, 0, 0], ["Pt", "1d", 0.5, 0.5, 0.5], ["Pt", "2g", 0, 0, 0.331], ["Pt", "2h", 0.5, 0.5, 0.161]], "relaxed_in": "r²SCAN", "starting_structure": "a calculated one from the Alexandria database"}, "ground_state": {"method": "r²SCAN", "program": "our DFT code", "energy_above_hull_meV_per_atom": 3, "magnetic_order": "antiferromagnetic"}, "notes_on_the_results": {"notes": ["Within 1.5 eV of the Fermi level the density of states, per eV and atom and averaged over about 0.1 eV, is highest (1.67) at −0.15 eV. Within 1.5 eV of the Fermi level it is lowest (0.26) at the upper end of that range."]}, "run_times": {"this_property": ["Our DFT code, r²SCAN single point with density of states (12 atoms, 507 k-points, 1,728-point k-mesh for the density of states, spin-polarised): 42 s on 16 vCPUs (AMD EPYC)."]}}